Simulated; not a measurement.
{"formula": "TlAgPuBr6", "space_group": "P-31c", "property": "relaxed structure and formation energy", "method": {"name": "r²SCAN+rVV10", "program": "dft", "known_error": "On compounds of Pa to Cm in our tests, with or without rVV10, it missed over 50 measured formation enthalpies by 0.07 to 0.08 eV per atom and 147 volumes by 2.2% on average."}, "notes": ["A learned potential took the relaxation's first steps, and DFT finished it. No distortion of lower symmetry was looked for, except any that an order of spins or orbitals brings, so the crystal may be unstable against one.", "The values with spin–orbit coupling rest on a further run, with no atom moved and the spins started along c. All the others leave it out. With Pa to Cm we haven't tested the coupling's effect on the formation energy against measurement, and it can differ much between functionals and between programs.", "The hull is built from a list of measured and predicted phases of these elements, in the same method. Most of those were relaxed by a learned potential and then loosely by DFT, which in a few left the potential's cell as it was.", "In our tests the cohesive energies of 22 transition metals missed by 0.4 eV per atom on average, and a compound carries its elements' errors in proportion.", "In our tests the cohesive energies of Th to Cm missed by up to 1 eV per atom.", "Without spin–orbit coupling, which lowers free atoms of Tl, Pb, Bi and Po, the cohesive energy is too high.", "The density takes Pu's mass number as 244.", "Our list of phases has no other structure of this formula, so none was compared.", "A partly filled 5f shell has several states in r²SCAN, and a calculation can end in one that is up to 0.1 eV per atom above the lowest, with another gap and another ranking of the magnetic orders.", "The moments on plutonium are the spins alone, without the orbital moment, which opposes the spin and is usually as large or larger. The real moments on plutonium, and their order, may be quite different, or they may vanish. With five 5f electrons plutonium's real moment is about 1 μB at most, and with six it is zero, so a larger spin here doesn't mean a larger real moment.", "Plutonium has no stable isotope, so this crystal is radioactive.", "Its two gaps alone don't show whether spin–orbit coupling has inverted the bands.", "r²SCAN+rVV10 can choose the wrong magnetic order, or give one to a crystal that really has none."], "caution": "Some of these results are doubtful; see the notes after them.", "structure": {"cell": {"a": 7.088, "c": 14.348}, "sites": [["Tl", "2b", 0, 0, 0], ["Ag", "2c", "1/3", "2/3", 0.25], ["Pu", "2d", "2/3", "1/3", 0.25], ["Br", "12i", 0.0094, 0.3685, 0.6335]], "relaxed_in": "r²SCAN+rVV10", "before_relaxation": {"source": "a calculated one from the Alexandria database", "space_group": "P-31c", "cell": {"a": 7.274, "c": 14.591}, "sites": [["Tl", "2b", 0, 0, 0], ["Ag", "2c", "1/3", "2/3", 0.25], ["Pu", "2d", "2/3", "1/3", 0.25], ["Br", "12i", 0.0119, 0.3668, 0.6387]]}}, "values": {"formation_energy_eV_per_atom": -1.174, "energy_above_hull_meV_per_atom": 37, "cohesive_energy_eV_per_atom": 3.19, "band_gap_eV": 0.19, "gap_is_direct": false, "least_direct_gap_eV": 0.21, "density_g_per_cm3": 5.51, "volume_Å3_per_atom": 34.68, "magnetic_order": "ferromagnetic", "kind_of_order_is_decided_in_this_method": false, "net_moment_μB_per_formula_unit": 4.0, "formation_energy_with_spin_orbit_eV_per_atom": -1.166, "band_gap_with_spin_orbit_eV": 0.37, "dimensions_of_bonding": 3, "is_polar": false, "nearest_neighbours_Å": {"Pu–Br": 2.77, "Ag–Br": 2.86, "Tl–Br": 3.21}, "neighbours": {"Tl": "6 Br at 3.21 Å [TlBr₆ octahedron]", "Ag": "6 Br at 2.86 Å [AgBr₆ octahedron, angles 85 to 97°]", "Pu": "6 Br at 2.77 Å [PuBr₆ octahedron, angles 87 to 97°]", "Br": "1 Pu at 2.77 Å, 1 Ag at 2.86 Å and 1 Tl at 3.21 Å"}, "lowest_mixture_of_other_formulas": [{"formula": "Tl2PuBr6", "space_group": "P2_1/c", "share_of_atoms": 0.5, "formation_energy_eV_per_atom": -1.346, "structure_is_from": "Alexandria"}, {"formula": "Ag5Br6", "space_group": "C2/m", "share_of_atoms": 0.244, "formation_energy_eV_per_atom": -0.418, "structure_is_from": "Alexandria"}, {"formula": "PuBr4", "space_group": "C2/c", "share_of_atoms": 0.167, "formation_energy_eV_per_atom": -1.583, "structure_is_by_analogy": true}, {"formula": "PuBr3", "space_group": "C2/m", "share_of_atoms": 0.089, "formation_energy_eV_per_atom": -1.936, "structure_is_from": "the Materials Project"}], "energy_above_that_mixture_meV_per_atom": 37}, "notes_on_the_results": {"notes": ["Through its 6 Br, Tl shares corners with 6 Ag and 6 Pu. Through its 6 Br, Ag shares edges with 3 Pu, and corners with 6 Tl. Through its 6 Br, Pu shares edges with 3 Ag, and corners with 6 Tl.", "The formation energy is relative to hcp Tl, fcc Ag, distorted δ-Pu (not its usual form, antiferromagnetic in r²SCAN+rVV10, unlike the real metal) and solid Br₂.", "The magnetic order is undecided, since the lowest states are too close to rank with confidence. The spins lie 7.1 Å or more apart and hardly couple, so they would be paramagnetic at all but the lowest temperatures.", "The band gap is indirect, from a point near k = (0.34, 0.32, 0.44) to M. Both edges of the gap belong to the majority spin. The least direct gap within one spin lies at a point near k = (0.34, 0.32, 0.44). r²SCAN puts the filled 5f levels of plutonium too high and the empty ones too low, so the real gap may be much wider than r²SCAN's, as it was by 1.5 to 2 eV in our tests of three dioxides. Here k is in the reciprocal axes of the conventional cell."]}, "run_times": {"relaxation_and_ground_state": ["The learned potential PET-OMat, first guess at the structure, which DFT may not use (18 atoms): 10 s on 4 vCPUs (AMD EPYC).", "r²SCAN+rVV10 single point, 8 runs (spin-polarised): from 15 s (18 atoms, 32 k-points, light settings) to 2.0 min (36 atoms, 16 k-points, light settings) on 16 vCPUs, summing to 9.3 min.", "r²SCAN+rVV10 relaxation, 4 runs (spin-polarised): from 45 s (18 atoms, 96 k-points, 2 steps) to 3.9 min (36 atoms, 48 k-points, 2 steps) on 16 vCPUs, summing to 8.2 min.", "r²SCAN+rVV10 single point with band energies, 4 runs (18 atoms, spin-polarised): from 70 s (32 k-points, bands at 15 k-points) to 1.9 min (96 k-points, bands at 37 k-points) on 16 vCPUs (Intel Xeon), summing to 6.4 min.", "r²SCAN+rVV10+SOC single point with band energies, 2 runs (18 atoms, 32 k-points): 1.8 min (bands at 15 k-points) and 18 min (with a search for the band edges over many further k-points) on 16 vCPUs.", "Together these used 12 vCPU-hours."]}}